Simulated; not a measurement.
{"formula": "Fr2SeF6", "space_group": "P-3m1", "property": "band gap", "method": {"name": "HSE06, without phonons or spin–orbit coupling, but for the values that name the coupling", "program": "dft"}, "notes": ["HSE06's band edges were sought on its k-mesh, at points where the ground state's bands lie at or near their edges, and where its own levels pointed to a narrower gap. So a place that symmetry doesn't fix is usually taken from those bands, and is only rough.", "The change that spin–orbit coupling makes to the gap is from HSE06 made self-consistent with it.", "Coordinates of k are in the reciprocal axes of the conventional cell.", "The remaining notes are on the crystal's structure and ground state.", "Nearly all the compounds of Fr from which the hull is built are copies of like elements' compounds, so a missing competing phase is likelier than usual."], "values": {"band_gap_eV": 5.51, "gap_type": "indirect", "valence_top_at": "K", "conduction_bottom_at": "Γ", "least_direct_gap_eV": 5.71, "least_direct_gap_at": "near k = (0, 0, 0.29)", "band_gap_with_spin_orbit_eV": 5.44, "least_direct_gap_with_spin_orbit_eV": 5.6}, "structure": {"cell": {"a": 6.404, "c": 5.127}, "sites": [["Fr", "2d", "1/3", "2/3", 0.2982], ["Se", "1a", 0, 0, 0], ["F", "6i", 0.1466, 0.8534, 0.7889]], "relaxed_in": "r²SCAN", "starting_structure": "a guess, made by putting other elements into another crystal's structure, with its cell estimated from like compounds, by learned potentials and a fit to DFT's volumes"}, "ground_state": {"method": "r²SCAN", "program": "dft", "energy_above_hull_meV_per_atom": 0, "band_gap_eV": 4.53, "band_gap_with_spin_orbit_eV": 4.47, "magnetic_order": "none"}, "notes_on_the_results": {"on_the_method": {"known_error": "In our tests on ten ionic halides to which it gave 4 to 6 eV, HSE06 was 1.1 to 2.6 eV narrower than the measured band gap."}}, "run_times": {"this_property": ["HSE06 single point with band energies, 2 runs (9 atoms, 36 k-points): 7 s (bands at 1 k-point) and 13 s (bands at 3 k-points) on 16 vCPUs.", "HSE06+SOC single point with band energies (9 atoms, 36 k-points, bands at 1 k-point): 4.0 min on 32 vCPUs (Intel Xeon).", "Together these used 2.2 vCPU-hours."]}}